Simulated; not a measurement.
{"formula": "Ba3Sr3Sb2N2", "space_group": "P6_3/mmc", "property": "effective masses", "method": {"name": "r²SCAN+rVV10 without spin–orbit coupling or phonons, as the bare bands' conductivity masses, averaged over each edge's carriers at 300 K", "program": "The DFT code and BoltzTraP2 26.3.1", "known_error": "In our tests against HSE06 with spin–orbit coupling, r²SCAN's mean masses were 8% off for the electrons of 12 semiconductors and 13% off for the holes of nine, which were mostly too light."}, "notes": ["A carrier's mass is the harmonic mean over directions.", "The distance to the next band is the least at one k-point, among the states within 0.1 eV of the edge.", "Spin–orbit coupling on its heavy atoms can change the masses markedly.", "The remaining notes are on the crystal's structure and ground state.", "Without spin–orbit coupling, a narrow gap in r²SCAN+rVV10 of a compound of Sb, Te, Hg or Tl can be too wide as well as too narrow."], "values": {"electron_mass_mₑ": 0.52, "electron_masses_by_direction_mₑ": {"in the ab plane": 0.61, "along c": 0.41}, "electron_density_of_states_mass_mₑ": 0.78, "effective_density_of_conduction_states_at_300_K_per_cm3": 1.7e+19, "conduction_bottom_at": "Γ", "distance_to_the_next_conduction_band_eV": 0.0, "hole_mass_mₑ": 0.37, "hole_masses_by_direction_mₑ": {"in the ab plane": 0.56, "along c": 0.22}, "hole_density_of_states_mass_mₑ": 0.36, "effective_density_of_valence_states_at_300_K_per_cm3": 5.5e+18, "valence_top_at": "Γ", "distance_to_the_next_valence_band_eV": 0.14}, "structure": {"cell": {"a": 7.428, "c": 12.553}, "sites": [["Ba", "6h", 0.8277, 0.6554, 0.25], ["Sr", "6g", 0.5, 0, 0], ["Sb", "2a", 0, 0, 0], ["Sb", "2c", "1/3", "2/3", 0.25], ["N", "4f", "1/3", "2/3", 0.6147]], "relaxed_in": "r²SCAN+rVV10", "starting_structure": "a calculated one from the Materials Project"}, "ground_state": {"method": "r²SCAN+rVV10", "program": "dft", "energy_above_hull_meV_per_atom": 12, "magnetic_order": "none"}, "notes_on_the_results": {"notes": ["Two bands meet at the conduction bottom."]}, "run_times": {"this_property": ["r²SCAN+rVV10 single point with band energies, 6 runs (20 atoms, 75 k-points): from 13 s (bands at 13 k-points) to 54 s (bands at 320 k-points) on 16 vCPUs (AMD EPYC), summing to 2.6 min.", "BoltzTraP2, band interpolation and Boltzmann transport (20 atoms, 7 bands, 120 irreducible k-points): 6 s on 4 vCPUs (Intel Xeon).", "Together these used 43 vCPU-minutes."]}}